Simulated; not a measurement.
{"formula": "AgGaS2", "space_group": "I-42d", "property": "point defect", "of": {"defect": "S vacancy"}, "method": {"name": "r²SCAN supercell at one k-point, searched from several starting structures in PBEsol, corrected for its size, and set against HSE06's band edges, with the energies of the states that are stable or nearly so from a larger supercell of 96 atoms", "program": "VASP 6.6.1, with our DFT code for the band edges and the permittivity, and pydefect 0.10.1 for the correction", "known_error": "Seven anion vacancies' levels were 0.6 eV from measured ones on average; formation energies were 0.5 eV off for Schottky and Frenkel pairs, nearly all in halides, and a like calculation of neutral oxygen vacancies was 0.8 eV off; those tests had no larger supercell."}, "notes": ["The remaining notes are on the crystal's structure and ground state.", "r²SCAN puts Cu's and Ag's filled d levels too high, so such a compound's gap is typically 0.6 to 1.1 eV too narrow, and can close."], "caution": "Some of these results are doubtful; see the notes after them.", "structure": {"cell": {"a": 5.756, "c": 10.392}, "sites": [["Ag", "4a", 0, 0, 0], ["Ga", "4b", 0, 0, 0.5], ["S", "8d", 0.2893, 0.25, 0.125]], "relaxed_in": "r²SCAN", "starting_structure": "a calculated one from the Materials Project"}, "values": {"host_band_gap_eV": 2.25, "stable_charges": [2, 0, -1, -2], "transition_levels": [{"charges": "+2/0", "above_valence_band_eV": 0.64, "below_conduction_band_eV": 1.61}, {"charges": "0/-1", "above_valence_band_eV": 1.79, "below_conduction_band_eV": 0.46}, {"charges": "-1/-2", "above_valence_band_eV": 2.24, "below_conduction_band_eV": 0.01}], "formation_energy_with_fermi_level_at_valence_band_top_eV": {"+2": 0.29, "0": 1.56, "-1": 3.35, "-2": 5.59}, "formation_energy_with_fermi_level_in_mid_gap_eV": 1.56, "growth_for_these_energies": {"favours_the_defect": "most", "chemical_potentials_from_elements_at_0_K_eV": {"S": -0.98}, "in_equilibrium_with": ["elemental Ag", "solid GaS from the Materials Project"]}, "opposite_growth": {"chemical_potentials_from_elements_at_0_K_eV": {"S": 0.0}, "in_equilibrium_with": ["elemental S"], "adds_to_formation_energy_eV": 0.98}, "unpaired_electrons": {"+2": 0, "0": 0, "-1": 1, "-2": 0}, "capture_of_a_carrier": {"charge_before": -1, "captures": "hole", "zero_phonon_line_eV": 1.79, "relaxation_energy_eV": 0.3, "mean_phonon_energy_meV": 28, "huang_rhys_factor": 10.5, "classical_barrier_to_nonradiative_capture_eV": 1.87, "emission_peak_if_radiative_eV": 1.49, "emission_width_at_300_K_eV": 0.31}}, "ground_state": {"method": "r²SCAN", "program": "our DFT code", "energy_above_hull_meV_per_atom": 0, "magnetic_order": "none"}, "notes_on_the_results": {"notes": ["Charges from +2 to −2 were calculated, in a supercell of 48 atoms whose images lie 10.5 Å apart. There, at one mean-value k-point, away from Γ, VASP relaxed 26 defect structures with PBEsol, and then, with r²SCAN, the best at each charge that the defect held. A relaxation stops, often at its first step in the second functional, once it is predicted to gain under 4 meV more in the first or 8 meV in the second, and that gain is counted. One that runs out of steps may have up to 50 meV left. The size correction (after Kumagai and Oba) uses a static permittivity of 9.0 to 9.1 by axis. Each of two sites of S had its own search through the charges. The numbers here are for the site S, on which the defect costs least in r²SCAN, to within 0.1 eV, in mid-gap.", "Aligned by the mean electrostatic potential, HSE06's valence-band top lies 0.49 eV below r²SCAN's, and its conduction-band bottom 0.22 eV above r²SCAN's, whose gap is 1.54 eV with the supercell's settings. Unless it is said below, a deep level stays put while those edges move, so its depth changes by that edge's shift.", "With r²SCAN, VASP also relaxed the states that are stable or nearly so in a larger supercell, of 96 atoms whose images lie 13.2 Å apart, and corrected them likewise. That changed their energies by +0.02 eV at +2, +0.05 eV at +1, −0.04 eV at 0, +0.01 eV at −1 and +0.06 eV at −2. The results include those changes, while the structures, the relaxation that follows a capture and any other state's energy are the first cell's. Counting from the valence-band top, the first cell alone gave (+2/0) at 0.67 eV; (0/−1) at 1.74 eV; (−1/−2) at 2.19 eV.", "The level (+2/0) takes more than one electron at once (negative U), and there the charge +1 lies 0.59 eV higher with its electron self-trapped (and its self-interaction taken out).", "At a charge of +2, its 2 nearest Ga (at first 2.29 Å away) move about 0.8 Å outwards, and its 2 nearest Ag (at first 2.56 Å away) move about 0.6 Å outwards. At a charge of 0, one Ag atom nearby moves 1.1 Å towards the site, and then has 2 S at 2.67 to 2.77 Å, 1 Ag at 2.70 Å and 2 Ga at 2.85 Å, while one other Ag atom moves 1.1 Å towards the site. At a charge of −1, with one unpaired electron and 41% of the atoms' spin on two Ga, one Ag atom nearby moves 1.2 Å towards the site, and then has 2 S at 2.66 to 2.86 Å, 1 Ag at 2.70 Å and 2 Ga at 2.75 to 2.80 Å, while one other Ag atom moves 1.1 Å towards the site. At a charge of −2, one Ag atom nearby moves 1.2 Å towards the site, and then has 2 Ga at 2.63 to 2.79 Å, 2 S at 2.64 to 2.97 Å and 2 Ag at 2.72 to 3.11 Å, while one other Ag atom moves 1.1 Å towards the site.", "At a charge of −1 the defect can capture a hole from the valence-band top, which frees 1.79 eV. The atoms then move, by 3.8 amu^½ Å in mass-weighted distance, and give 0.30 eV to phonons, so the emission peaks at 1.49 eV. Of that relaxation, 0.08 eV is the correction for the cell's size, mostly for the ions' polarisation beyond it. The motion and its forces are only those within the cell. By the forces that set off that motion, the phonons' mean energy is 28 meV, and so the Huang–Rhys factor is 11. That makes the band 0.21 eV wide at half its height in the cold, and 0.31 eV at 300 K. The two states' parabolas cross 1.9 eV up, which is the classical barrier to capture without light. Any error in HSE06's gap passes into these energies. Stiff modes rule the phonons' mean energy, so the Huang–Rhys factor is a lower bound. In our tests in GaN, this method's emission peaks were 0.15 to 0.9 eV too low.", "That near the conduction-band bottom, and at so high a charge, (−1/−2) may not lie in the gap at all, given the error of the correction for the cell's size.", "The levels on the other site are only for information, and are from r²SCAN's energies in the first supercell, counted from HSE06's valence-band top. On S it costs as much in mid-gap, and has (+2/0) at 0.66 eV; (0/−1) at 1.73 eV; (−1/−2) at 2.16 eV.", "With the Fermi level at the valence-band top, the formation energy is 1.51 eV at a charge of +1. By these runs that charge is never stable.", "The level (−1/−2) lies inside r²SCAN's own conduction band, and would leave the gap if it moved with that edge to HSE06's. Only the nearest neighbours are listed, so longer bonds may be left out.", "The remaining notes are on the crystal's structure and ground state.", "The crystal's relaxation began in space group Cc with 8 atoms in the primitive cell, and ended within 0.03 Å of the higher symmetry of space group I-42d."]}, "run_times": {"this_property": ["Our DFT code, r²SCAN single point, 2 runs (8 atoms): 5 s (60 k-points) and 11 s (245 k-points) on 4 vCPUs (AMD EPYC).", "Our DFT code, HSE06 single point with band energies (8 atoms, 60 k-points, bands at 5 k-points): 75 s on 16 vCPUs (AMD EPYC).", "Our DFT code, r²SCAN single point with band energies (8 atoms, 5×5×5 k-mesh, bands at 4 k-points): 12 s on 4 vCPUs (AMD EPYC).", "Our DFT code, r²SCAN DFPT Γ-point phonons, permittivity and Born charges with their ground state (8 atoms, 100 k-points, further k-points of its own for the field's response): 51 s on 16 vCPUs (AMD EPYC).", "pydefect, finite-size charge corrections, 46 runs: 2 to 3 s each on 4 vCPUs (AMD EPYC), summing to 1.7 min.", "Its runs, timed or not, include those on the perfect crystal, and any on an element, but not those behind its hull of competing phases."]}}